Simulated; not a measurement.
{"formula": "Sr2MnAs2", "space_group": "Cmc2_1", "property": "piezoelectric response", "method": {"name": "r²SCAN+rVV10, from the Berry phases and stresses of strained cells, the Born charges and the vibrations at Γ, at 0 K, with those charges from Berry phases, and with the electronic permittivity in HSE06, in its magnetic order and averaged over that order's domains", "program": "dft", "known_error": "In our tests of r²SCAN on three crystals like wurtzite, d₃₃ was 2 to 20% from the measured one, and a soft crystal's coefficients, or those whose electrons' and atoms' parts largely cancel, can be much further off; none of those tests was on a magnet."}, "notes": ["Perturbation theory here doesn't take r²SCAN with spin, so the electronic permittivity, on which k² and g rest in part, is HSE06's. In our tests HSE06's electronic permittivity was 5% below the measured one in MnO, and 7 to 25% below PBEsol+U's in four oxides.", "The coefficients are the independent ones of one structural domain, in Voigt's notation, with x along a and y in the plane of a and b. e is for a held strain, and d for a free crystal. Both change sign in the inverted crystal.", "The remaining notes are on the crystal's structure and ground state.", "Without a U, the gap in r²SCAN+rVV10 of a compound with moments on an open d shell can be several times too narrow.", "r²SCAN+rVV10 can choose the wrong magnetic order, or give one to a crystal that really has none."], "values": {"largest_longitudinal_e_C_per_m2": 0.54, "largest_longitudinal_d_pC_per_N": 14.2, "largest_shear_d_pC_per_N": 23.7, "size_of_hydrostatic_d_pC_per_N": 2.0, "largest_longitudinal_g_mV_m_per_N": 105, "largest_thickness_coupling_k2_percent": 3.5, "largest_shear_thickness_coupling_k2_percent": 8.2, "largest_clamped_film_e31f_C_per_m2": 0.71, "largest_harvesting_figure_GPa": 3.9, "e_C_per_m2": {"e15": -0.07, "e24": -0.38, "e31": 0.06, "e32": -0.44, "e33": 0.54}, "d_pC_per_N": {"d15": -1.9, "d24": -14.9, "d31": 0.1, "d32": -12.3, "d33": 14.2}, "elastic_constants_GPa": {"C11": 95.9, "C12": 31.0, "C13": 30.6, "C22": 74.1, "C23": 33.4, "C33": 67.1, "C44": 25.6, "C55": 36.8, "C66": 34.6}}, "structure": {"cell": {"a": 4.381, "b": 16.421, "c": 7.649}, "sites": [["Sr", "4a", 0, 0.0361, 0], ["Sr", "4a", 0, 0.2063, 0.331], ["Mn", "4a", 0, 0.4076, 0.1433], ["As", "4a", 0, 0.1663, 0.7215], ["As", "4a", 0, 0.44, 0.7976]], "relaxed_in": "r²SCAN+rVV10", "starting_structure": "a calculated one from the Alexandria database"}, "ground_state": {"method": "r²SCAN+rVV10", "program": "dft", "energy_above_hull_meV_per_atom": 30, "magnetic_order": "antiferromagnetic"}, "notes_on_the_results": {"notes": ["The longitudinal e is largest in size along c, at +0.54 C/m². Of that, +0.20 comes from the electrons with the atoms held, and +0.34 from the atoms' shifts, to which the vibration at 168 cm⁻¹ (62% As, 23% Sr and 16% Mn, by kinetic energy) gives +0.24.", "A plate's most nearly longitudinal thickness vibration has a coupling k² of up to 3.5%, with the plate's normal along c. Along it, the static permittivity with the cell held is 13.9, and the stiffness against stretching is 67 GPa. A shear thickness vibration's k² is up to 8.2%, with the normal along (x, y, z) = (0.00, 0.51, 0.86). Its motion is along (x, y, z) = (0.00, 0.82, −0.58), with an e of 0.47 C/m² in size and a stiffness at zero field of 19.8 GPa. The static permittivity along that normal is 14.0.", "In a film that its substrate holds in the plane, the transverse coefficient e₃₁,f, which is the charge on its faces for a stretch in the plane, is up to 0.71 C/m² in size, with the film's normal along c. With that normal, e₃₁,f is −0.71 C/m² for a stretch along (x, y, z) = (0.00, 1.00, 0.00), against −0.19 for one across that. Of the −0.71, −0.15 comes from the electrons with the atoms held, and −0.56 from the atoms' shifts, to which the vibration at 168 cm⁻¹ (62% As, 23% Sr and 16% Mn, by kinetic energy) gives −0.47. The harvesting figure e₃₁,f²/ε is up to 3.9 GPa, with the normal along c, where the film's relative permittivity is 14.4.", "In size, the largest longitudinal d is 14.2 pC/N, along c. The largest voltage coefficient g of a plate with electrodes on its faces, which is d over the free crystal's permittivity, both along its normal, is 105 mV m/N, along c. The largest shear coefficient of any cut is 23.7 pC/N in size, with the field along (x, y, z) = (0.00, 0.52, 0.85), and the shear in a plane that contains the field. The hydrostatic coefficient, which is the polarisation that an equal pressure on all sides gives, is 2.0 pC/N in size. For a field along the polar axis, in whichever sense gives the larger result, the least of the three principal strain coefficients is −12.3 pC/N.", "For comparison, the crystal was relaxed again and calculated wholly in PBEsol, with a U of 3.9 eV on Mn, without dispersion forces. Its volume there is 0.1% smaller. Its gap on the k-mesh is then 1.20 eV. That gives a largest longitudinal e of 0.46 C/m² and d of 13.1 pC/N. That relaxation, and any run in PBEsol with phonons or Berry phases, count in this record's times, but not in its values.", "The remaining notes are on the crystal's structure and ground state.", "The crystal lies 30 meV per atom above another structure of this formula, one from Alexandria in space group Ibam."]}, "run_times": {"this_property": ["r²SCAN+rVV10 finite-difference Γ-point phonons with their ground state (20 atoms, 40 k-points, spin-polarised): 24 min on 16 vCPUs (Intel Xeon).", "r²SCAN+rVV10 single point with Berry-phase polarisation, 40 runs (20 atoms, spin-polarised): from 16 s (80 k-points) to 4.5 min (5×5×5 k-mesh) on 16 vCPUs, summing to 80 min.", "HSE06 single point (20 atoms, 18 k-points, spin-polarised): 2.3 min on 16 vCPUs (Intel Xeon).", "HSE06 DFPT permittivity and Born charges with their ground state (20 atoms, 18 k-points, further k-points of its own for the field's response, spin-polarised): 48 min on 32 vCPUs (Intel Xeon).", "PBEsol+U single point (20 atoms, 3×3×3 k-mesh, spin-polarised): 40 s on 4 vCPUs (Intel Xeon).", "PBEsol+U single point (20 atoms, 80 k-points, spin-polarised): 39 s on 16 vCPUs (Intel Xeon).", "PBEsol+U relaxation (20 atoms, 3×3×3 k-mesh, spin-polarised, 5 steps): 28 s on 16 vCPUs (Intel Xeon).", "PBEsol+U single point with band energies, 2 runs (20 atoms, 80 k-points, spin-polarised): 29 s (bands at 10 k-points) and 85 s (bands at 69 k-points) on 16 vCPUs (Intel Xeon).", "PBEsol+U DFPT Γ-point phonons, permittivity and Born charges with their ground state (20 atoms, 40 k-points, further k-points of its own for the field's response, spin-polarised): 6.8 min on 16 vCPUs (Intel Xeon).", "PBEsol+U single point with Berry-phase polarisation, 9 runs (20 atoms, 80 k-points, spin-polarised): 12 to 58 s each on 16 vCPUs, summing to 5.1 min.", "Together these used 58 vCPU-hours."]}}